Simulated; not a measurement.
{"formula": "SrPtSi3", "space_group": "I4mm", "property": "phonon-limited electrical resistivity", "method": {"name": "Harmonic phonons and their coupling to the electrons by linear response in PBEsol, with spin–orbit coupling, and then the Boltzmann equation, whose result our own script scales to the converged plasma energy", "program": "dft", "known_error": "In our tests on 16 heavy metals it gave 0.6 to 1.3 times the measured resistivities, and typically 0.85 times."}, "notes": ["The mesh of phonons stands for a supercell 12 Å wide. The electrons' smearing of 0.4 eV, with which the phonons were calculated, can hide a weak charge-density wave. For the sums over the Fermi surface, the phonons and their coupling were interpolated onto a much denser mesh.", "The resistivity that is given without an axis is the inverse of the conductivity's mean over directions, the mean free path is a mean too, and the plasma energy a root mean square.", "In our tests on 19 superconductors, which were without spin–orbit coupling, λ in PBEsol missed the value inferred from experiment by a factor of 1.4 on average.", "It's in PBEsol since we don't run r²SCAN's linear response with spin–orbit coupling."], "caution": "Some of these results are doubtful; see the notes after them.", "structure": {"cell": {"a": 4.32, "c": 9.909}, "sites": [["Sr", "2a", 0, 0, 0], ["Pt", "2a", 0, 0, 0.3554], ["Si", "2a", 0, 0, 0.6028], ["Si", "4b", 0, 0.5, 0.2428]], "relaxed_in": "r²SCAN", "starting_structure": "a calculated one, made by putting other elements into a structure from the Materials Project or the Crystallography Open Database and relaxing it with the learned potential PET-OMat"}, "values": {"resistivity_300K_microohm_cm": 22, "resistivity_by_axis_300K_microohm_cm": {"a": 20, "c": 28}, "resistivity_rise_300K_percent_per_K": 0.39, "resistivity_77K_microohm_cm": 2.6, "resistivity_of_8nm_wire_along_best_of_three_axes_300K_microohm_cm": 39, "current_weighted_mean_free_path_300K_nm": 8.4, "drude_lifetime_300K_fs": 11, "electronic_thermal_conductivity_by_wiedemann_franz_300K_W_per_m_K": 33, "plasma_energy_eV": 4.5, "plasma_energy_by_axis_eV": {"a": 4.7, "c": 3.9}, "root_mean_square_fermi_speed_1e6_m_per_s": 0.68, "states_of_both_spins_at_fermi_level_per_eV_per_atom": 0.3, "electron_phonon_coupling_lambda": 0.42, "transport_electron_phonon_coupling": 0.41, "phonon_energy_below_which_half_of_the_transport_coupling_lies_meV": 24, "phonon_energy_below_which_half_of_the_resistivity_at_77K_lies_meV": 15}, "ground_state": {"method": "r²SCAN", "program": "dft", "energy_above_hull_meV_per_atom": 0, "magnetic_order": "none"}, "notes_on_the_results": {"notes": ["The values aren't for the structure given, but for the one to which it relaxes again in PBEsol without spin–orbit coupling, where its volume is 1.8% smaller.", "In μΩ cm, the resistivity is 1207 times the transport coupling, λ_tr, over the square of the plasma energy in eV, times 0.91 for how fully 300 K excites the phonons, and times 0.99 for the rest: the current favours the states that scatter least, and the bands change within kT of the Fermi level. The rise with temperature and the value at 77 K are by Ziman's formula, which at 77 K lay 10 to 80% above the full Boltzmann equation in our tests.", "The wire is a square one along a, the best of three directions at right angles, whose walls scatter every electron diffusely. Wires in other directions may differ: in our two tests on cubic metals, they gave up to 7% more in NiAl, and about twice as much in ReO₃.", "The mean free path isn't scaled to the converged plasma energy, and its convergence with the mesh for the Fermi surface wasn't checked. With an eighth of the points on the mesh for the Fermi surface, the resistivity comes out within 1%, and the wire's differs by under 1%. The full mesh's density of states is within 3% of the converged one. The phonons' own mesh wasn't refined. At q = (0.5, 0, 0.5) in the reciprocal axes of the cell that is given, where a distortion would double the primitive cell, the phonons are merely interpolated, so an instability there could be missed."]}, "run_times": {"this_property": ["PBEsol single point, 2 runs (5 atoms): 5 s (128 k-points) and 10 s (972 k-points) on 4 vCPUs (Intel Xeon).", "PBEsol relaxation (5 atoms, 400 k-points, 6 steps): 12 s on 4 vCPUs (Intel Xeon).", "PBEsol+SOC DFPT electron–phonon coupling with its ground state, Boltzmann resistivity and Eliashberg equations (5 atoms, 432 k-points, 16-point q-mesh, 8,192-point fine k- and q-mesh): 85 min on 60 vCPUs (Intel Xeon).", "Together these used 85 vCPU-hours."]}}